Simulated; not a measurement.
{"formula": "C2H10CdCl4N2", "space_group": "P2_1/c", "property": "refractive index and optical absorption", "method": {"name": "r²SCAN+rVV10 by independent particles, moved to HSE06's gap, without excitons, local fields, phonons or spin–orbit coupling", "program": "dft", "known_error": "In our tests on 54 crystals with direct gaps over 1.2 eV, it missed the refractive index measured below the gap by 3% on average, while Abbe numbers were about a quarter too high, and absorption near the edge was often only half the measured."}, "notes": ["Local fields would lower the index and the absorption most for light polarised perpendicular to its layers. In our tests on four layered semiconductors, that index less the one within the layers was 0.2 to 0.6 too high, so a large birefringence may be half the real one, and a small one many times too small or of the wrong sign.", "The onsets rest on HSE06's gap, which is too narrow in such halides, and leave out excitons, which lower a real edge and so take back part of that error. In our tests on five, that gap lay from 1.5 eV under the measured edge of absorption to 0.3 above it.", "The remaining notes are on the crystal's structure and ground state.", "The gap in r²SCAN+rVV10 is typically 20 to 30% too narrow, by our tests."], "structure": {"cell": {"a": 8.602, "b": 7.313, "c": 7.235, "beta": 92.7}, "sites": [["N", "4e", 0.2823, 0.0192, 0.4725], ["H", "4e", 0.1923, 0.55, 0.0321], ["H", "4e", 0.2698, 0.4933, 0.8302], ["H", "4e", 0.2714, 0.1575, 0.5016], ["H", "4e", 0.4392, 0.6979, 0.0125], ["H", "4e", 0.4401, 0.535, 0.1944], ["Cd", "2a", 0, 0, 0], ["C", "4e", 0.4349, 0.5521, 0.0443], ["Cl", "4e", 0.0397, 0.7029, 0.2041], ["Cl", "4e", 0.2967, 0.0498, 0.0296]], "relaxed_in": "r²SCAN+rVV10", "starting_structure": "a measured one from the Crystallography Open Database"}, "values": {"refractive_index_at_long_wavelengths": 1.71, "electronic_permittivity": 2.91, "refractive_index_at_589_nm": 1.73, "refractive_index_at_589_nm_by_polarisation": {"at 34° from a": 1.72, "along b": 1.74, "at 32° from c": 1.74}, "birefringence_at_long_wavelengths": 0.019, "birefringence_at_589_nm": 0.02, "abbe_number": 42, "onset_of_direct_absorption_at_1_per_μm_eV": 5.36, "onset_above_band_gap_eV": 0.62, "onset_of_direct_absorption_at_10_per_μm_eV": 5.68, "direct_absorption_at_589_nm_per_μm": 0, "efficiency_of_an_ideal_solar_cell_0.5_μm_thick_by_direct_absorption_percent": 0.0}, "ground_state": {"method": "r²SCAN+rVV10", "program": "dft", "energy_above_hull_meV_per_atom": 59, "magnetic_order": "none"}, "notes_on_the_results": {"notes": ["Every transition is moved up by 0.76 eV, which makes the least direct gap 4.91 eV, as in HSE06. The band gap in HSE06 is 4.74 eV, and without phonons nothing is absorbed between the two.", "The transition across r²SCAN+rVV10's least direct gap, at Γ, is forbidden or nearly so: its Kane energy 2|p|²/m is under 0.01 eV. The first transition at that point whose mean Kane energy is 1 eV or more lies 0.51 eV higher.", "Direct absorption that is under 1 per μm, but can still matter in a thick piece, begins at the least direct gap of 4.91 eV.", "Some polarisation reaches 1 per μm at 5.33 eV, and at 5.49 eV all of them do, a spread of 0.16 eV. The first polarisation lies along a and the last along b, 90° apart.", "Up to 12 eV, the mean ε₂, smoothed, has a peak of 3.7 at 11.2 eV."]}, "run_times": {"this_property": ["HSE06 single point with band energies (38 atoms, 12 k-points, bands at 6 k-points): 27 s on 16 vCPUs (AMD EPYC).", "r²SCAN+rVV10 single point with independent-particle optics, 2 runs (38 atoms, 36 k-points): 16 s (1 k-point for the optics, 62 empty bands) and 4.2 min (103 empty bands) on 16 vCPUs (AMD EPYC).", "Together these used 78 vCPU-minutes."]}}